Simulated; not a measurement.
{"formula": "Ag2WS4", "space_group": "I-42m", "property": "relaxed structure and formation energy", "method": {"name": "r²SCAN+rVV10", "program": "dft", "known_error": "On layered crystals in our tests, it missed measured formation enthalpies by 0.08 eV per atom and volumes by 1.9% on average. Its competing phases and elements may have used any of our builds. Put on one zero, their energies agreed within 0.13 meV per atom in nine of ten, but about one magnetic run in fifty ended in another state."}, "notes": ["A learned potential took the relaxation's first steps, and DFT finished it. No distortion of lower symmetry was looked for, except any that an order of spins or orbitals brings, so the crystal may be unstable against one.", "The values with spin–orbit coupling rest on a further run, with no atom moved. All the others leave it out.", "The hull is built from a list of measured and predicted phases of these elements, in the same method. Most of those were relaxed by a learned potential and then loosely by DFT, which in a few left the potential's cell as it was.", "In our tests the cohesive energies of 22 transition metals missed by 0.4 eV per atom on average, and a compound carries its elements' errors in proportion.", "The formation energy is relative to fcc Ag, bcc W and orthorhombic S₈.", "r²SCAN+rVV10 puts Cu's and Ag's filled d levels too high, so such a compound's gap is typically 0.6 to 1.1 eV too narrow, and can close."], "structure": {"cell": {"a": 5.911, "c": 9.596}, "sites": [["Ag", "4c", 0, 0.5, 0], ["W", "2a", 0, 0, 0], ["S", "8i", 0.2115, 0.2115, 0.1429]], "relaxed_in": "r²SCAN+rVV10", "before_relaxation": {"source": "a guess, made by putting other elements into another crystal's structure, and relaxing or resizing it with learned potentials", "space_group": "I-42m", "cell": {"a": 5.948, "c": 10.211}, "sites": [["Ag", "4c", 0, 0.5, 0], ["W", "2a", 0, 0, 0], ["S", "8i", 0.2091, 0.2091, 0.1353]]}}, "values": {"formation_energy_eV_per_atom": -0.344, "energy_above_hull_meV_per_atom": 106, "cohesive_energy_eV_per_atom": 4.21, "band_gap_eV": 1.46, "gap_is_direct": false, "least_direct_gap_eV": 1.84, "density_g_per_cm3": 5.23, "volume_Å3_per_atom": 23.95, "magnetic_order": "none", "formation_energy_with_spin_orbit_eV_per_atom": -0.334, "band_gap_with_spin_orbit_eV": 1.43, "least_direct_gap_with_spin_orbit_eV": 1.77, "dimensions_of_bonding": 2, "is_polar": false, "nearest_neighbours_Å": {"W–S": 2.24, "Ag–S": 2.52}, "neighbours": {"Ag": "4 S at 2.52 Å and 2 W at 2.96 Å [AgS₄ tetrahedron, angles 95 to 121°]", "W": "4 S at 2.24 Å and 4 Ag at 2.96 Å [WS₄ tetrahedron, angles 104 to 112°]", "S": "1 W at 2.24 Å and 2 Ag at 2.52 Å"}, "lowest_mixture_of_other_formulas": [{"formula": "WS2", "space_group": "P6_3/mmc", "share_of_atoms": 0.429, "formation_energy_eV_per_atom": -0.916, "structure_is_from": "the Materials Project"}, {"formula": "AgS2", "space_group": "Pa-3", "share_of_atoms": 0.286, "formation_energy_eV_per_atom": -0.093, "structure_is_by_analogy": true}, {"formula": "Ag2S", "space_group": "P2_1/c", "share_of_atoms": 0.286, "formation_energy_eV_per_atom": -0.107, "structure_is_from": "the Materials Project"}], "energy_above_that_mixture_meV_per_atom": 106}, "notes_on_the_results": {"notes": ["Through its 4 S, Ag shares edges with 2 W, and corners with 4 Ag (Ag–S–Ag 112°). Through its 4 S, W shares edges with 4 Ag.", "The strongest bonds, judged by their lengths, form layers, and the shortest contact between those is S–S at 3.63 Å.", "Only estimates put some other structures of this formula higher, so one may still be lower. They rest partly on a stored DFT result in the DFT code's r²SCAN, shifted by a fit to the scale of the DFT code's r²SCAN+rVV10, and partly on a structure that a learned potential relaxed, and DFT didn't. The nearest are in space groups P-42m and Pnma, and are estimated to lie about 25 and 55 meV per atom higher.", "The relaxed crystal is itself among the listed phases, one built by analogy with a form of Cu₂WS₄.", "No moments survive from a start with parallel spins.", "The band gap is indirect, from the zone-boundary point k = (0.5, 0.5, 0) to the zone-boundary point k = (0, 0, 1). The least direct gap lies at the zone-boundary point k = (0.5, 0.5, 0). Here k is in the reciprocal axes of the conventional cell."]}, "run_times": {"relaxation_and_ground_state": ["The learned potential PET-MAD, first guess at the structure, which DFT may not use (7 atoms): 10 s on 4 vCPUs (Intel Xeon).", "r²SCAN+rVV10 single point, 2 runs (7 atoms): 6 s (32 k-points) and 18 s (75 k-points, spin-polarised) on 4 vCPUs (Intel Xeon).", "r²SCAN+rVV10 relaxation, 2 runs (7 atoms, 75 k-points): 9 s (2 steps) and 17 s (7 steps) on 4 vCPUs (Intel Xeon).", "r²SCAN+rVV10 relaxation (7 atoms, 245 k-points, 2 steps): 9 s on 16 vCPUs (Intel Xeon).", "r²SCAN+rVV10 single point with band energies, 3 runs (7 atoms, 75 k-points): from 9 s (bands at 21 k-points) to 16 s (bands at 61 k-points) on 4 vCPUs (Intel Xeon), summing to 37 s.", "r²SCAN+rVV10+SOC single point with band energies (7 atoms, 32 k-points, bands at 9 k-points): 13 s on 4 vCPUs (Intel Xeon).", "Together these used 9.7 vCPU-minutes."]}}